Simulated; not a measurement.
{"formula": "NaMg4(AsO4)3", "space_group": "I-42d", "property": "electronic permittivity and Born charges", "method": {"name": "HSE06 perturbation theory, with the ions held, on the structure from r²SCAN", "program": "dft", "known_error": "In our tests of HSE06 on 19 crystals without moments, the electronic permittivity was typically 2% from the measured one, and at worst 35% too low."}, "notes": ["The indices and the reflectance, at normal incidence, hold well below the gap and above the vibrations, and the polarisability is by Clausius and Mossotti's relation. A single permittivity is a mean over directions, and the single index and the reflectance follow from the mean electronic permittivity. The principal indices are listed lowest first, and the birefringence is their spread.", "Tensors have x along a and y in the plane of a and b, and a Born tensor is that of the atom at its site's listed position, with a row for each direction of the field. An element's sites are numbered in the structure's order.", "The structure's stability wasn't tested in HSE06.", "The remaining notes are on the crystal's structure and ground state.", "The gap in r²SCAN is typically 20 to 30% too narrow, by our tests."], "structure": {"cell": {"a": 6.81, "c": 19.163}, "sites": [["Na", "4a", 0, 0, 0], ["Mg", "8c", 0, 0, 0.2708], ["Mg", "8d", 0.2572, 0.25, 0.125], ["As", "4b", 0, 0, 0.5], ["As", "8d", 0.845, 0.25, 0.125], ["O", "16e", 0.0077, 0.2034, 0.1906], ["O", "16e", 0.0461, 0.224, 0.3491], ["O", "16e", 0.0579, 0.2068, 0.5441]], "relaxed_in": "r²SCAN", "starting_structure": "a measured one from the Crystallography Open Database"}, "values": {"electronic_permittivity": 2.84, "refractive_index": 1.69, "principal_refractive_indices": [1.659, 1.699, 1.699], "birefringence": 0.04, "reflectance_below_the_gap": 0.065, "electronic_polarisability_Å3_per_formula_unit": 20.2, "electronic_permittivity_tensor": [[2.89, 0, 0], [0, 2.89, 0], [0, 0, 2.75]], "born_charges_e": [{"site": "Na", "mean": 1.07, "tensor": [[1.0, -0.01, 0], [0.01, 1.0, 0], [0, 0, 1.22]]}, {"site": "Mg1", "mean": 2.34, "tensor": [[2.4, -0.02, 0], [0.06, 2.19, 0], [0, 0, 2.42]]}, {"site": "Mg2", "mean": 2.19, "tensor": [[2.27, 0, 0], [0, 2.4, -0.14], [0, -0.1, 1.89]]}, {"site": "As1", "mean": 3.42, "tensor": [[3.49, 0.09, 0], [-0.09, 3.49, 0], [0, 0, 3.27]]}, {"site": "As2", "mean": 3.27, "tensor": [[3.34, 0, 0], [0, 3.43, -0.07], [0, 0.1, 3.03]]}, {"site": "O1", "mean": -1.6, "tensor": [[-1.62, 0.11, -0.28], [0.13, -1.41, 0.27], [-0.34, 0.19, -1.78]]}, {"site": "O2", "mean": -1.7, "tensor": [[-2.1, -0.33, -0.2], [-0.43, -1.6, -0.27], [-0.19, -0.23, -1.41]]}, {"site": "O3", "mean": -1.71, "tensor": [[-1.46, -0.18, -0.21], [-0.17, -2.07, -0.37], [-0.25, -0.43, -1.61]]}]}, "ground_state": {"method": "r²SCAN", "program": "dft", "energy_above_hull_meV_per_atom": 0, "magnetic_order": "none"}, "run_times": {"this_property": ["HSE06 single point (40 atoms, 9 k-points): 37 s on 16 vCPUs (Intel Xeon).", "HSE06 DFPT permittivity and Born charges with their ground state (40 atoms, 9 k-points, further k-points of its own for the field's response): 3.5 min on 16 vCPUs (Intel Xeon).", "Together these used 65 vCPU-minutes."]}}